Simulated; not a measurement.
{"formula": "Zr2MnRh", "space_group": "P4/mmm", "property": "orbital make-up of the electronic states", "method": {"name": "r²SCAN, with Löwdin's projections of the states", "program": "our DFT code", "known_error": "In our tests on 61 crystals, our DFT code and VASP agreed within 0.05 eV on a centre and 1 point on a share nine times in ten, but another choice of orbitals often changes a share by 10 to 60% of itself, and typically moves a centre by 0.1 eV, or by 0.3 for an early metal's d and 0.7 for a metal's p."}, "notes": ["Our DFT code projects the states on free atoms' orbitals, made orthogonal by Löwdin's method, and our own script averages over energy, so counts and shares are approximate.", "A shell's centre is the mean energy of the middle 80% of its filled states, over all its element's atoms, and its marks are the means around their 10% and 90% points. Its count includes its share of the bonds, so a formally empty shell has one too.", "Energies are from the Fermi level, and states are counted down to −12 eV, or −17 for Zr 4d. A shell may have gaps between its marks, so its centre is a mean and needn't be a level. Weight in a distant band can pull a mark far out, and the centre too.", "Densities of states are of both spins, and are converged to about 5%, except beside narrow peaks and in dips. Those at the Fermi level are averaged over about 0.1 eV, so beside a steep edge they take in its tail.", "The rest of the states lies in shells that aren't named, such as most elements' outer s, or in no orbital, as between the atoms. Most metals' empty p shells aren't projected on, so their neighbours' counts and shares take in part of that weight.", "The remaining notes are on the crystal's structure and ground state.", "r²SCAN can give a metal moments that are too large, or that the real one lacks, and can choose the wrong order."], "caution": "The crystal's structure or ground state is in some doubt; see the notes after the results.", "structure": {"cell": {"a": 4.703, "c": 3.225}, "sites": [["Zr", "2e", 0, 0.5, 0.5], ["Mn", "1a", 0, 0, 0], ["Rh", "1c", 0.5, 0.5, 0]], "relaxed_in": "r²SCAN", "starting_structure": "a calculated one from the Alexandria database"}, "values": {"filled_shells": {"Zr 4d": {"electrons_per_atom": 3.1, "centre_eV": -2.38, "lower_mark_eV": -4.2, "upper_mark_eV": -0.4}, "Mn 3d": {"electrons_per_atom": 5.7, "centre_eV": -2.35, "lower_mark_eV": -3.6, "upper_mark_eV": -0.5}, "Rh 4d": {"electrons_per_atom": 8.3, "centre_eV": -3.2, "lower_mark_eV": -4.2, "upper_mark_eV": -1.8}}, "states_at_the_fermi_level_per_eV_per_atom": 0.92, "mean_states_per_eV_per_atom_in_ranges_from_the_fermi_level": {"−1.5 to 0 eV": 0.73, "−0.3 to 0 eV": 1.05, "0 to 0.3 eV": 0.89, "0 to 1.5 eV": 1.07}, "shares_at_the_fermi_level_percent": {"Zr 4d": 43, "Mn 3d": 28, "Rh 4d": 12, "the rest": 17}, "states_at_the_fermi_level_per_eV_per_atom_of_its_element": {"Zr 4d": 0.79, "Mn 3d": 1.03, "Rh 4d": 0.43}}, "ground_state": {"method": "r²SCAN", "program": "our DFT code", "energy_above_hull_meV_per_atom": 108, "magnetic_order": "ferromagnetic", "kind_of_order_is_decided_in_this_method": false}, "notes_on_the_results": {"notes": ["Within 1.5 eV of the Fermi level the density of states, per eV and atom and averaged over about 0.1 eV, is highest (1.27) at +0.65 eV. Within 1.5 eV of the Fermi level it is lowest (0.45) at −0.95 eV.", "The remaining notes are on the crystal's structure and ground state.", "The magnetic order is undecided, since the lowest states are too close to rank with confidence."]}, "run_times": {"this_property": ["Our DFT code, r²SCAN single point with density of states (4 atoms, 704 k-points, 3,920-point k-mesh for the density of states, spin-polarised): 99 s on 4 vCPUs (Intel Xeon)."]}}